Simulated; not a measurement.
{"series": "Loss of Et from TeEtZ as a radical, in the gas", "what_changes": "the ligand Z, which stays", "about": "These values are gathered from the members' own records, and the series may have further members that aren't given here. A pair of members is compared in the methods that have both. The methods disagree on it if two put it in opposite orders, each by more than any stated margin, and it's otherwise too close to tell if one is within that margin. Signs are counted likewise. A percentage is null where the mean size is within the margin. Agreement between methods doesn't show that they're right.", "quantities": [{"quantity": "the reaction's enthalpy at 298 K, in kJ/mol", "methods_and_checks": ["Single points, in Gaussian bases, on PBE0-D3(BJ) structures, with shared vibrational and spin–orbit terms. CCSD(T) is in a triple-zeta basis, with MP2's correction to quadruple zeta. A member may never have been made. The check that follows covers only the members that are marked as within it. On 36 measured main-group bond enthalpies (nearly all to H, halogens or alkyls, and none of them to Ga or In), ωB97M-V is off by a mean of 10 kJ/mol (3.1%), and passes the marks that were set beforehand."], "members": [{"member": "TeHEt (Z = H)", "note": "It's within the check. TeH has a degenerate ground state, whose spin–orbit lowering (about 22 kJ/mol to first order) is treated only roughly, and may be missed in part or wholly. Every method shares that error.", "ωB97M-V": 207.4, "PBE0-D3(BJ)": 208.5, "r²SCAN-D4": 191.9, "ωB97M(2)": 218.7, "CCSD(T)": 215.2}, {"member": "TeMeEt (Z = Me)", "note": "It's within the check. TeMe has a degenerate ground state, whose spin–orbit lowering (about 22 kJ/mol to first order) is treated only roughly, and may be missed in part or wholly. Every method shares that error.", "ωB97M-V": 206.8, "PBE0-D3(BJ)": 206.4, "r²SCAN-D4": 189.8, "ωB97M(2)": 218.1, "CCSD(T)": 215.0}, {"member": "TeEt2 (Z = Et)", "note": "It's within the check.", "ωB97M-V": 210.4, "PBE0-D3(BJ)": 209.5, "r²SCAN-D4": 192.7, "ωB97M(2)": 221.5, "CCSD(T)": 218.5}, {"member": "TeEtCl (Z = Cl)", "note": "It's within the check. TeCl has a degenerate ground state, whose spin–orbit lowering (about 22 kJ/mol to first order) is treated only roughly, and may be missed in part or wholly. Every method shares that error.", "ωB97M-V": 211.0, "PBE0-D3(BJ)": 210.2, "r²SCAN-D4": 193.6, "ωB97M(2)": 222.0, "CCSD(T)": 218.9}], "agreement": {"margin": 4.0, "all methods": {"on_each_member's_sign": {"agree": 4, "disagree": 0}, "on_each_pair's_order": {"agree": 0, "disagree": 0, "too_close_to_tell": 6}}, "PBE0-D3(BJ) against ωB97M-V": {"on_each_member's_sign": {"agree": 4, "disagree": 0}, "on_each_pair's_order": {"agree": 0, "disagree": 0, "too_close_to_tell": 6}, "mean_difference": -0.25, "mean_absolute_difference_as_percent_of_the_mean_size": 0.4, "mean_absolute_difference_in_changes_between_members_as_percent_of_their_mean_size": null}, "r²SCAN-D4 against ωB97M-V": {"on_each_member's_sign": {"agree": 4, "disagree": 0}, "on_each_pair's_order": {"agree": 0, "disagree": 0, "too_close_to_tell": 6}, "mean_difference": -16.9, "mean_absolute_difference_as_percent_of_the_mean_size": 8.1, "mean_absolute_difference_in_changes_between_members_as_percent_of_their_mean_size": null}, "ωB97M(2) against ωB97M-V": {"on_each_member's_sign": {"agree": 4, "disagree": 0}, "on_each_pair's_order": {"agree": 0, "disagree": 0, "too_close_to_tell": 6}, "mean_difference": 11.2, "mean_absolute_difference_as_percent_of_the_mean_size": 5.3, "mean_absolute_difference_in_changes_between_members_as_percent_of_their_mean_size": null}, "CCSD(T) against ωB97M-V": {"on_each_member's_sign": {"agree": 4, "disagree": 0}, "on_each_pair's_order": {"agree": 0, "disagree": 0, "too_close_to_tell": 6}, "mean_difference": 8.0, "mean_absolute_difference_as_percent_of_the_mean_size": 3.8, "mean_absolute_difference_in_changes_between_members_as_percent_of_their_mean_size": null}}}, {"quantity": "the length of the bond that breaks, in Å", "methods_and_checks": ["Relaxed in PBE0-D3(BJ), in the DFT code. On 33 measured gas-phase bond lengths, PBE0-D3(BJ) is off by a mean of 0.009 Å (0.5%), and passes the marks that were set beforehand."], "members": [{"member": "TeHEt (Z = H)", "PBE0-D3(BJ)": 2.153}, {"member": "TeMeEt (Z = Me)", "PBE0-D3(BJ)": 2.149}, {"member": "TeEt2 (Z = Et)", "PBE0-D3(BJ)": 2.15}, {"member": "TeEtCl (Z = Cl)", "PBE0-D3(BJ)": 2.14}]}]}